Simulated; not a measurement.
{"material": "Lu on AlAs(110)", "family": "semiconductors under one contact", "design": {"semiconductor": "AlAs", "face": "(110)", "contact": "Lu"}, "name": "Lu on AlAs(110)", "semiconductor": "AlAs", "semiconductor_face": "(110)", "contact": "Lu", "contact_structure": "hcp", "contact_space_group": "P6_3/mmc", "spin": "none, so any magnetic order is left out", "terminating_element": null, "segregated_element": null, "method": "Periodic cells of alternating semiconductor and contact, each with two interfaces and its own orientation of the contact, which takes the strain. The learned potential PET-MAD chose each cell's endings and arrangement. Our DFT code then relaxed all but the semiconductor's middle in r²SCAN (PAW, 480 eV). A barrier joins r²SCAN's Fermi level to the bulk's HSE06 band edges through the electrostatic potential in that middle, with spin–orbit coupling in the valence edge. It and the interface energy are means of the cell's two interfaces. The interface energy is against the bulk semiconductor and the strained contact, whose strain energy is the learned potential's, at the chemical potentials given, which are in the middle of any range that is left free, and against the pure element for any added atoms. That with no reservoir has each cell at the potentials that favour it least, of those that the two crystals allow. A relaxation has settled once its forces are under 0.12 eV/Å and the next step promises under 0.03 eV, or once they are under 0.35 eV/Å and two steps have gained under 0.03 eV.", "check_against_measurements": {"summary": "The calculated electron barriers were compared with 84 published values, for cleanly laid metals and a few silicides on 16 semiconductors, and their difference between two semiconductors under one contact was 0.42 eV off (root mean square), or 0.38 eV without two partly finished cases. Diamond, SiC, GaN and ZnO were then set aside, as their barriers had been 0.6 to 1.2 eV off in separate checks of changing the contact, and on the other eleven it was 0.30 eV off, against 0.58 eV for predicting none, with barriers that were 0.16 eV too low on average, and nearly 0.4 eV on ZnS, ZnTe and CdTe. The difference between two contacts on one III–V crystal was worse than predicting none, and so was that between two nitrides or other such compounds on Si or Ge. On Ge, counting a later comparison, six of the seven contacts that were calculated under 0.35 eV measure 0.49 to 0.60. The ordered alloys, InAs, GaSb, AlSb, AlP, BP, BAs, BeTe, CdSe, the polar faces of CdS, compound contacts on any of these but Si and Ge, hole barriers, interface energies and the effect of changing the face are unchecked.", "properties": {"electron barrier": {"bar": "missed, with an error in a change of 0.42 eV, against a bar of 0.40 and 1.50 for predicting no change, once two partly finished cases are counted", "least_change_taken_as_resolved": "0.45 eV"}}, "failed": {"a barrier's change between two contacts on one III–V crystal": "an error in a change of 0.22 eV, against a bar of 0.40 and 0.17 for predicting no change", "a barrier's change between two nitrides or other such compounds on Si or Ge": "an error in a change of 0.36 eV, against a bar of 0.40 and 0.26 for predicting no change"}}, "known_limit": "Where our DFT code holds a lanthanide's 4f shell in the core, it uses pslibrary's PAW files with an added f projector. That projector was set by agreement with VASP, so a repeat in VASP isn't wholly independent.", "notes": ["arsenic's chemical potential is against its layers as r²SCAN relaxed them, which lie much further apart than in grey arsenic", "the 4f electrons of Lu are held in the core, as for a trivalent atom", "every interface is clean and at 0 K; the search lets the outer 3 to 4 Å of each crystal mix, which for a reactive metal can take up most or all of the contact, as that may be only 11 Å thick", "the search is short and can miss the lowest arrangement, and the barriers have no image lowering or band bending", "the k-mesh is shifted to leave out the zone's centre, so states at a band's very edge aren't sampled; a negative barrier means that the Fermi level lies in the band, and its size is rough", "VASP supplied the band edges' small steps from the k-mesh to the true extrema, and the spin–orbit shift"], "caution": "Some of these results are doubtful; see the notes after them.", "electron_barrier_eV": 0.55, "hole_barrier_eV": 1.44, "hse06_band_gap_eV": 1.99, "interface_energy_J_per_m2": -1.61, "interface_energy_with_no_reservoir_J_per_m2": -1.3, "values_are": "means over the cells", "cells_without_a_result": 0, "barrier_standard_error_eV": 0.1, "barrier_standard_error_is": "from the 0.14 eV by which such a contact's cells usually scatter", "chemical_potentials_against_the_elements_eV": {"Al": -0.63, "As": -0.63, "Lu": 0.0}, "cells": [{"contact_face": "(10-10)", "contact_strains_percent": [5.9, -6.9], "area_angstrom2": 113.9, "formula": "Al58As67Lu54", "electron_barrier_eV": 0.48, "hole_barrier_eV": 1.51, "interface_energy_J_per_m2": -1.7, "depth_of_the_deepest_atom_whose_bonding_differs_from_the_bulks_angstrom": 4.1, "k_mesh": [4, 2, 1], "largest_force_eV_per_angstrom": 0.04, "relaxation_settled": true, "thickest_mixed_layer_angstrom": 4.9, "contact_atoms": 54, "contact_atoms_over_3.6_angstrom_from_the_semiconductors": 6, "structure_from_the_learned_potential": {"lattice_angstrom": [[-8.028, 5.676, 0.0], [-4.014, -11.353, 0.0], [-0.978, 0.171, 36.702]], "species": ["Lu", "Lu", "Lu", "Lu", "Lu", "As", "Lu", "Al", "Lu", "Lu", "As", "Lu", "Lu", "As", "As", "As", "Lu", "As", "Al", "Lu", "Lu", "Lu", "Lu", "Lu", "Lu", "As", "Lu", "Al", "Al", "As", "As", "Al", "Al", "Al", "As", "As", "Al", "As", "Al", "Al", "As", "Al", "Al", "As", "As", "As", "Al", "As", "Al", "As", "Al", "As", "Al", "As", "Al", "As", "Al", "As", "Al", "As", "Al", "As", "Al", "As", "Al", "As", "Al", "As", "Al", "As", "Al", "As", "Al", "As", "Al", "As", "Al", "As", "Al", "As", "Al", "As", "Al", "As", "Al", "As", "Al", "As", "Al", "As", "Al", "As", "Al", "As", "Al", "As", "Al", "As", "Al", "As", "Al", "As", "Al", "As", "Al", "As", "Al", "As", "Al", "As", "Al", "As", "Al", "As", "Al", "As", "As", "As", "As", "As", "Al", "As", "Al", "Al", "Al", "Al", "Lu", "Al", "As", "As", "Al", "As", "Al", "As", "Lu", "Lu", "Al", "Al", "Al", "As", "Lu", "Lu", "Lu", "Lu", "Lu", "Lu", "Lu", "As", "As", "As", "Lu", "Lu", "As", "As", "As", "Lu", "Lu", "Lu", "Lu", "Lu", "Lu", "Lu", "Lu", "Lu", "Lu", "Lu", "Lu", "Lu", "Lu", "Lu", "Lu", "Lu", "Lu", "Lu", "Lu", "Lu", "Lu", "Lu", "Lu"], "cartesian_positions_angstrom": [[-5.122, -3.572, -15.591], [-2.552, -5.568, -15.437], [-7.843, -1.763, -15.444], [-1.445, 1.118, -14.462], [-6.428, 4.572, -14.527], [-4.808, 2.192, -15.266], [-6.804, -7.344, -14.878], [-7.617, -4.552, -14.585], [-2.022, -2.049, -15.054], [-7.51, 1.677, -15.262], [-4.148, -7.608, -13.854], [-10.185, -3.788, -13.442], [-4.885, -0.469, -14.332], [-3.308, -3.839, -13.318], [-8.041, 5.625, -12.339], [-8.303, -6.126, -12.606], [-5.439, -5.48, -12.558], [-7.573, -0.032, -13.173], [-2.768, -0.365, -12.325], [-4.258, 2.375, -12.269], [-10.143, -0.564, -12.111], [-7.337, -2.571, -11.962], [-8.625, 2.796, -12.083], [-4.628, -8.671, -11.227], [-3.852, -2.696, -10.796], [-9.853, -3.179, -10.63], [-10.116, -6.123, -10.421], [-6.934, -6.819, -10.355], [-5.524, -0.239, -11.385], [-6.389, 2.04, -10.415], [-6.098, -4.258, -10.05], [-4.113, -5.862, -9.977], [-7.815, -0.19, -10.018], [-1.678, -0.648, -9.938], [-1.89, -4.466, -9.912], [-2.744, 1.571, -9.944], [-9.99, -2.799, -8.1], [-3.94, -1.406, -8.18], [-1.95, -2.892, -7.993], [-5.949, -2.86, -8.001], [-8.174, -6.945, -8.143], [-6.048, 2.774, -8.091], [-6.176, -8.506, -7.964], [-7.941, -1.439, -7.929], [-8.012, 4.394, -8.142], [-4.076, -7.19, -7.948], [-4.014, 0.0, -6.021], [-6.021, -4.257, -6.021], [-8.028, -5.676, -6.021], [-6.021, 1.419, -6.021], [0.0, 0.0, -6.021], [-2.007, -4.257, -6.021], [-4.014, -5.676, -6.021], [-6.021, -9.934, -6.021], [-8.028, 0.0, -6.021], [-10.034, -4.257, -6.021], [-6.021, -8.514, -4.014], [-4.014, -1.419, -4.014], [-6.021, -2.838, -4.014], [-8.028, -7.095, -4.014], [-10.034, -2.838, -4.014], [-8.028, 4.257, -4.014], [-2.007, -2.838, -4.014], [-4.014, -7.095, -4.014], [-6.021, 2.838, -4.014], [-8.028, -1.419, -4.014], [-4.014, -5.676, -2.007], [-2.007, 1.419, -2.007], [-4.014, 0.0, -2.007], [-6.021, -4.257, -2.007], [-8.028, 0.0, -2.007], [-10.034, -4.257, -2.007], [0.0, 0.0, -2.007], [-2.007, -4.257, -2.007], [-8.028, -5.676, -2.007], [-6.021, 1.419, -2.007], [-2.007, -2.838, 0.0], [-4.014, -7.095, 0.0], [-6.021, -8.514, 0.0], [-4.014, -1.419, 0.0], [-6.021, 2.838, 0.0], [-8.028, -1.419, 0.0], [-10.034, -2.838, 0.0], [-8.028, 4.257, 0.0], [-6.021, -2.838, 0.0], [-8.028, -7.095, 0.0], [0.0, 0.0, 2.007], [-2.007, -4.257, 2.007], [-4.014, -5.676, 2.007], [-2.007, 1.419, 2.007], [-8.028, -5.676, 2.007], [-6.021, 1.419, 2.007], [-8.028, 0.0, 2.007], [-10.034, -4.257, 2.007], [-4.014, 0.0, 2.007], [-6.021, -4.257, 2.007], [-10.034, -2.838, 4.014], [-8.028, 4.257, 4.014], [-2.007, -2.838, 4.014], [-4.014, -7.095, 4.014], [-6.021, -2.838, 4.014], [-8.028, -7.095, 4.014], [-6.021, 2.838, 4.014], [-8.028, -1.419, 4.014], [-6.021, -8.514, 4.014], [-4.014, -1.419, 4.014], [-8.028, 0.0, 6.021], [-10.034, -4.257, 6.021], [0.0, 0.0, 6.021], [-2.007, -4.257, 6.021], [-4.014, 0.0, 6.021], [-6.021, -4.257, 6.021], [-8.028, -5.676, 6.021], [-6.021, 1.419, 6.021], [-4.014, -5.676, 6.021], [-2.007, 1.419, 6.021], [-7.966, 4.196, 7.991], [-4.096, -7.075, 7.966], [-8.09, -7.024, 8.085], [-8.029, -1.554, 8.026], [-2.051, -2.722, 7.861], [-3.921, -1.167, 8.197], [-5.958, 2.77, 8.034], [-5.821, -2.776, 8.005], [-10.195, -2.874, 8.005], [-6.107, -8.505, 8.234], [-1.182, 0.355, 9.698], [-8.164, 0.002, 9.909], [-2.071, -4.229, 9.792], [-6.096, 1.316, 10.146], [-4.054, -5.742, 10.019], [-10.668, -4.207, 10.092], [-9.176, -6.335, 10.212], [-5.629, -3.835, 10.178], [-7.988, 3.286, 10.701], [-8.218, -3.085, 10.58], [-2.976, -2.023, 10.764], [-4.046, 0.308, 11.123], [-6.414, -8.855, 11.061], [-9.179, -0.939, 11.98], [-3.62, -7.927, 11.998], [-6.528, -6.002, 11.875], [-5.023, 2.961, 12.309], [-1.954, -0.728, 13.033], [-10.238, -5.486, 12.77], [-2.112, -4.154, 12.767], [-5.258, -2.513, 12.742], [-7.717, 3.09, 13.534], [-4.39, 0.592, 13.921], [-7.819, -3.96, 13.067], [-6.978, 0.4, 12.947], [-6.193, -8.85, 14.176], [-4.497, -5.111, 13.535], [-3.348, -9.294, 14.45], [-8.235, -6.864, 14.493], [-5.672, 2.39, 15.855], [-6.559, -4.614, 15.401], [-8.892, -2.088, 14.576], [-3.813, -6.662, 15.599], [-0.459, -1.473, 16.118], [-3.131, 0.219, 16.483], [-6.016, -1.039, 15.854], [-6.955, -7.499, 17.051], [-3.536, -3.193, 15.752], [-4.425, -9.474, 17.072], [-8.717, 0.831, 16.022], [-9.623, -5.216, 16.478], [-3.956, 1.734, 19.32], [-4.902, -4.894, 18.264], [-1.277, -0.176, 19.387], [-2.26, -6.728, 18.386], [-6.487, 3.836, 18.908], [-7.699, -2.757, 17.975], [-4.561, -1.618, 18.822], [-5.132, -7.915, 19.932], [-1.876, -3.373, 18.658], [-10.494, -4.171, 19.828], [-7.059, 0.412, 18.88], [-7.771, -5.542, 19.288]]}, "structure_relaxed_in_r2scan": {"lattice_angstrom": [[-8.028, 5.676, 0.0], [-4.014, -11.353, 0.0], [-0.996, 0.14, 36.805]], "species": ["Lu", "Lu", "Lu", "Lu", "Lu", "As", "Lu", "Al", "Lu", "Lu", "As", "Lu", "Lu", "As", "As", "As", "Lu", "As", "Al", "Lu", "Lu", "Lu", "Lu", "Lu", "Lu", "As", "Lu", "Al", "Al", "As", "As", "Al", "Al", "Al", "As", "As", "Al", "As", "Al", "Al", "As", "Al", "Al", "As", "As", "As", "Al", "As", "Al", "As", "Al", "As", "Al", "As", "Al", "As", "Al", "As", "Al", "As", "Al", "As", "Al", "As", "Al", "As", "Al", "As", "Al", "As", "Al", "As", "Al", "As", "Al", "As", "Al", "As", "Al", "As", "Al", "As", "Al", "As", "Al", "As", "Al", "As", "Al", "As", "Al", "As", "Al", "As", "Al", "As", "Al", "As", "Al", "As", "Al", "As", "Al", "As", "Al", "As", "Al", "As", "Al", "As", "Al", "As", "Al", "As", "Al", "As", "As", "As", "As", "As", "Al", "As", "Al", "Al", "Al", "Al", "Lu", "Al", "As", "As", "Al", "As", "Al", "As", "Lu", "Lu", "Al", "Al", "Al", "As", "Lu", "Lu", "Lu", "Lu", "Lu", "Lu", "Lu", "As", "As", "As", "Lu", "Lu", "As", "As", "As", "Lu", "Lu", "Lu", "Lu", "Lu", "Lu", "Lu", "Lu", "Lu", "Lu", "Lu", "Lu", "Lu", "Lu", "Lu", "Lu", "Lu", "Lu", "Lu", "Lu", "Lu", "Lu", "Lu", "Lu"], "cartesian_positions_angstrom": [[-5.152, -3.63, -15.604], [-2.529, -5.552, -15.432], [-7.898, -1.806, -15.376], [-1.442, 1.102, -14.474], [-6.414, 4.56, -14.59], [-4.785, 2.129, -15.284], [-6.765, -7.4, -14.784], [-7.664, -4.603, -14.577], [-1.977, -2.052, -15.12], [-7.484, 1.648, -15.26], [-4.091, -7.579, -13.856], [-10.182, -3.794, -13.398], [-4.925, -0.561, -14.259], [-3.338, -3.831, -13.318], [-8.069, 5.597, -12.34], [-8.397, -6.162, -12.626], [-5.481, -5.455, -12.559], [-7.576, -0.031, -13.153], [-2.813, -0.269, -12.323], [-4.3, 2.361, -12.259], [-10.144, -0.583, -12.082], [-7.378, -2.55, -11.861], [-8.679, 2.754, -12.13], [-4.751, -8.693, -11.326], [-3.847, -2.661, -10.781], [-9.948, -3.204, -10.606], [-10.137, -6.114, -10.404], [-6.997, -6.832, -10.407], [-5.522, -0.229, -11.37], [-6.41, 2.049, -10.403], [-6.084, -4.277, -10.015], [-4.132, -5.884, -9.966], [-7.84, -0.145, -10.024], [-1.41, -0.622, -10.077], [-1.929, -4.476, -9.873], [-2.75, 1.46, -9.896], [-10.002, -2.763, -8.091], [-3.978, -1.407, -8.155], [-1.97, -2.857, -7.999], [-5.954, -2.844, -7.988], [-8.167, -6.957, -8.132], [-6.043, 2.78, -8.082], [-6.178, -8.511, -7.992], [-7.948, -1.43, -7.933], [-7.997, 4.355, -8.082], [-4.091, -7.181, -7.918], [-4.014, 0.0, -6.021], [-6.021, -4.257, -6.021], [-8.028, -5.676, -6.021], [-6.021, 1.419, -6.021], [0.0, 0.0, -6.021], [-2.007, -4.257, -6.021], [-4.014, -5.676, -6.021], [-6.021, -9.934, -6.021], [-8.028, 0.0, -6.021], [-10.034, -4.257, -6.021], [-6.021, -8.514, -4.014], [-4.014, -1.419, -4.014], [-6.021, -2.838, -4.014], [-8.028, -7.095, -4.014], [-10.034, -2.838, -4.014], [-8.028, 4.257, -4.014], [-2.007, -2.838, -4.014], [-4.014, -7.095, -4.014], [-6.021, 2.838, -4.014], [-8.028, -1.419, -4.014], [-4.014, -5.676, -2.007], [-2.007, 1.419, -2.007], [-4.014, 0.0, -2.007], [-6.021, -4.257, -2.007], [-8.028, 0.0, -2.007], [-10.034, -4.257, -2.007], [0.0, 0.0, -2.007], [-2.007, -4.257, -2.007], [-8.028, -5.676, -2.007], [-6.021, 1.419, -2.007], [-2.007, -2.838, 0.0], [-4.014, -7.095, 0.0], [-6.021, -8.514, 0.0], [-4.014, -1.419, 0.0], [-6.021, 2.838, 0.0], [-8.028, -1.419, 0.0], [-10.034, -2.838, 0.0], [-8.028, 4.257, 0.0], [-6.021, -2.838, 0.0], [-8.028, -7.095, 0.0], [0.0, 0.0, 2.007], [-2.007, -4.257, 2.007], [-4.014, -5.676, 2.007], [-2.007, 1.419, 2.007], [-8.028, -5.676, 2.007], [-6.021, 1.419, 2.007], [-8.028, 0.0, 2.007], [-10.034, -4.257, 2.007], [-4.014, 0.0, 2.007], [-6.021, -4.257, 2.007], [-10.034, -2.838, 4.014], [-8.028, 4.257, 4.014], [-2.007, -2.838, 4.014], [-4.014, -7.095, 4.014], [-6.021, -2.838, 4.014], [-8.028, -7.095, 4.014], [-6.021, 2.838, 4.014], [-8.028, -1.419, 4.014], [-6.021, -8.514, 4.014], [-4.014, -1.419, 4.014], [-8.028, 0.0, 6.021], [-10.034, -4.257, 6.021], [0.0, 0.0, 6.021], [-2.007, -4.257, 6.021], [-4.014, 0.0, 6.021], [-6.021, -4.257, 6.021], [-8.028, -5.676, 6.021], [-6.021, 1.419, 6.021], [-4.014, -5.676, 6.021], [-2.007, 1.419, 6.021], [-7.984, 4.202, 7.985], [-4.079, -7.063, 7.991], [-8.091, -7.05, 8.043], [-8.011, -1.531, 8.022], [-2.056, -2.696, 7.836], [-3.94, -1.194, 8.163], [-5.968, 2.77, 8.055], [-5.831, -2.789, 8.009], [-10.164, -2.845, 8.003], [-6.109, -8.49, 8.241], [-1.116, 0.429, 9.694], [-8.169, 0.001, 9.97], [-2.039, -4.195, 9.744], [-6.099, 1.304, 10.173], [-4.02, -5.705, 10.065], [-10.576, -4.257, 10.04], [-9.026, -6.336, 10.225], [-5.642, -3.854, 10.171], [-7.919, 3.353, 10.746], [-8.2, -3.04, 10.588], [-2.909, -1.932, 10.718], [-4.021, 0.378, 11.146], [-6.416, -8.804, 11.079], [-9.316, -0.927, 11.988], [-3.645, -8.035, 11.914], [-6.456, -5.951, 11.994], [-5.019, 2.985, 12.325], [-1.879, -0.616, 12.973], [-10.114, -5.4, 12.764], [-2.134, -4.068, 12.675], [-5.218, -2.387, 12.712], [-7.744, 3.132, 13.576], [-4.493, 0.527, 13.882], [-7.733, -3.826, 13.054], [-7.106, 0.424, 12.956], [-6.212, -8.87, 14.155], [-4.466, -4.946, 13.604], [-3.367, -9.275, 14.432], [-8.247, -6.831, 14.487], [-5.683, 2.411, 15.896], [-6.591, -4.572, 15.412], [-8.953, -2.074, 14.607], [-3.913, -6.675, 15.578], [-0.51, -1.485, 16.139], [-3.199, 0.202, 16.461], [-6.108, -1.081, 15.911], [-7.001, -7.497, 17.082], [-3.588, -3.239, 15.822], [-4.501, -9.489, 17.099], [-8.742, 0.865, 16.07], [-9.622, -5.201, 16.522], [-3.942, 1.706, 19.387], [-4.976, -4.955, 18.328], [-1.31, -0.199, 19.4], [-2.274, -6.747, 18.456], [-6.53, 3.8, 18.912], [-7.725, -2.819, 18.099], [-4.61, -1.698, 18.852], [-5.141, -7.944, 20.021], [-1.913, -3.42, 18.737], [-10.532, -4.203, 19.888], [-7.08, 0.368, 18.976], [-7.815, -5.64, 19.438]]}}, {"contact_face": "(0001)", "contact_strains_percent": [-4.9, -6.9], "area_angstrom2": 113.9, "formula": "Al66As71Lu73", "electron_barrier_eV": 0.61, "hole_barrier_eV": 1.38, "interface_energy_J_per_m2": -1.51, "rough_electron_barriers_at_the_semiconductors_upper_and_lower_faces_from_the_field_in_its_middle_eV": [0.46, 0.77], "depth_of_the_deepest_atom_whose_bonding_differs_from_the_bulks_angstrom": 4.2, "k_mesh": [4, 2, 1], "largest_force_eV_per_angstrom": 0.081, "relaxation_settled": true, "thickest_mixed_layer_angstrom": 6.7, "contact_atoms": 73, "contact_atoms_over_3.6_angstrom_from_the_semiconductors": 23, "structure_from_the_learned_potential": {"lattice_angstrom": [[-8.028, 5.676, 0.0], [-4.014, -11.353, 0.0], [1.831, -1.696, 43.638]], "species": ["Lu", "Lu", "Lu", "Lu", "Lu", "Lu", "Lu", "Lu", "Lu", "Lu", "Lu", "Lu", "As", "As", "As", "As", "As", "Lu", "Lu", "Lu", "Lu", "Lu", "Lu", "Lu", "Lu", "Al", "As", "Al", "Lu", "As", "Lu", "Lu", "As", "As", "As", "Lu", "Al", "Lu", "Al", "Al", "Lu", "Al", "Al", "Al", "Al", "As", "Al", "As", "Al", "As", "As", "As", "Al", "As", "Al", "As", "Al", "As", "Al", "As", "Al", "As", "Al", "As", "Al", "As", "Al", "As", "Al", "As", "Al", "As", "Al", "As", "Al", "As", "Al", "As", "Al", "As", "Al", "As", "Al", "As", "Al", "As", "Al", "As", "Al", "As", "Al", "As", "Al", "As", "Al", "As", "Al", "As", "Al", "As", "Al", "As", "Al", "As", "Al", "As", "Al", "As", "Al", "As", "Al", "As", "Al", "As", "Al", "As", "Al", "As", "Al", "As", "Al", "As", "As", "As", "As", "As", "As", "Al", "Al", "Al", "Al", "Al", "Al", "Al", "Al", "Al", "Al", "As", "As", "As", "As", "As", "Al", "Al", "As", "As", "As", "Lu", "As", "Lu", "As", "Lu", "Al", "Lu", "As", "Al", "As", "As", "Lu", "Lu", "Lu", "Lu", "Al", "Lu", "Lu", "Lu", "Lu", "Al", "Al", "As", "As", "As", "Al", "Al", "Lu", "Lu", "Lu", "Lu", "Lu", "Lu", "Lu", "Lu", "Lu", "Lu", "Lu", "Al", "Lu", "Lu", "Lu", "Lu", "Lu", "Lu", "Lu", "Lu", "Lu", "Lu", "Lu", "Lu", "Lu", "Lu", "Lu", "Lu", "Lu", "Lu", "Lu", "Lu", "Lu", "Lu", "Lu", "Lu"], "cartesian_positions_angstrom": [[-3.003, -1.095, -16.823], [-3.435, -7.751, -16.822], [-3.215, -4.383, -16.679], [-6.219, -5.932, -16.641], [-7.651, 5.89, -16.615], [-5.681, 0.599, -16.633], [-8.38, 2.725, -16.429], [-2.292, 2.092, -16.556], [-8.612, -0.592, -16.454], [-5.841, -2.697, -16.224], [-8.85, -3.861, -16.158], [-5.122, 3.823, -16.022], [-1.64, -0.129, -14.66], [-6.824, 1.682, -14.23], [-9.714, -5.511, -14.094], [-9.846, -1.773, -14.098], [-6.527, -7.72, -14.055], [-4.245, -6.116, -14.16], [-3.52, -2.284, -13.75], [-3.925, -9.388, -13.781], [-4.023, 1.225, -13.885], [-7.796, 4.3, -13.108], [-9.48, 1.049, -13.51], [-7.025, -1.198, -13.385], [-6.995, -4.74, -13.233], [-8.762, -7.255, -12.451], [-4.267, -4.858, -11.859], [-1.575, -2.71, -11.147], [-6.357, 1.709, -11.354], [-7.673, -2.969, -11.255], [-10.409, -1.829, -11.025], [-6.328, -8.374, -11.114], [-3.904, -10.118, -11.139], [-3.685, 0.382, -11.371], [-8.852, 0.49, -10.939], [-4.652, -2.312, -10.625], [-7.349, 4.164, -10.237], [-9.159, -5.16, -10.325], [-7.188, -0.872, -9.88], [-4.074, -4.875, -9.344], [-1.81, -0.02, -9.376], [-4.942, 0.498, -9.2], [-5.886, 2.785, -8.209], [-2.187, -3.137, -8.332], [-5.98, -3.075, -8.117], [-4.043, -7.086, -8.239], [-9.988, -3.028, -8.19], [-8.082, -6.859, -8.232], [-6.204, -8.541, -8.141], [-8.122, 4.033, -7.871], [-4.007, -1.407, -7.937], [-8.006, -1.638, -7.777], [-4.014, 0.0, -6.021], [-6.021, -4.257, -6.021], [-8.028, -5.676, -6.021], [-6.021, 1.419, -6.021], [0.0, 0.0, -6.021], [-2.007, -4.257, -6.021], [-4.014, -5.676, -6.021], [-6.021, -9.934, -6.021], [-8.028, 0.0, -6.021], [-10.034, -4.257, -6.021], [-6.021, -8.514, -4.014], [-4.014, -1.419, -4.014], [-6.021, -2.838, -4.014], [-8.028, -7.095, -4.014], [-10.034, -2.838, -4.014], [-8.028, 4.257, -4.014], [-2.007, -2.838, -4.014], [-4.014, -7.095, -4.014], [-6.021, 2.838, -4.014], [-8.028, -1.419, -4.014], [-4.014, -5.676, -2.007], [-2.007, 1.419, -2.007], [-4.014, 0.0, -2.007], [-6.021, -4.257, -2.007], [-8.028, 0.0, -2.007], [-10.034, -4.257, -2.007], [0.0, 0.0, -2.007], [-2.007, -4.257, -2.007], [-8.028, -5.676, -2.007], [-6.021, 1.419, -2.007], [-2.007, -2.838, 0.0], [-4.014, -7.095, 0.0], [-6.021, -8.514, 0.0], [-4.014, -1.419, 0.0], [-6.021, 2.838, 0.0], [-8.028, -1.419, 0.0], [-10.034, -2.838, 0.0], [-8.028, 4.257, 0.0], [-6.021, -2.838, 0.0], [-8.028, -7.095, 0.0], [0.0, 0.0, 2.007], [-2.007, -4.257, 2.007], [-4.014, -5.676, 2.007], [-2.007, 1.419, 2.007], [-8.028, -5.676, 2.007], [-6.021, 1.419, 2.007], [-8.028, 0.0, 2.007], [-10.034, -4.257, 2.007], [-4.014, 0.0, 2.007], [-6.021, -4.257, 2.007], [-10.034, -2.838, 4.014], [-8.028, 4.257, 4.014], [-2.007, -2.838, 4.014], [-4.014, -7.095, 4.014], [-6.021, -2.838, 4.014], [-8.028, -7.095, 4.014], [-6.021, 2.838, 4.014], [-8.028, -1.419, 4.014], [-6.021, -8.514, 4.014], [-4.014, -1.419, 4.014], [-8.028, 0.0, 6.021], [-10.034, -4.257, 6.021], [0.0, 0.0, 6.021], [-2.007, -4.257, 6.021], [-4.014, 0.0, 6.021], [-6.021, -4.257, 6.021], [-8.028, -5.676, 6.021], [-6.021, 1.419, 6.021], [-4.014, -5.676, 6.021], [-2.007, 1.419, 6.021], [-3.973, -1.488, 7.985], [-8.062, -1.497, 7.982], [-8.061, -7.08, 8.05], [-8.005, 4.301, 8.055], [-4.016, -7.103, 8.088], [-6.054, -8.469, 7.981], [-6.025, -2.848, 7.972], [-1.922, -2.855, 8.01], [-6.033, 2.84, 8.027], [-10.079, -2.91, 8.105], [-4.11, -0.096, 9.928], [-8.009, -5.602, 10.005], [-7.932, -0.253, 10.024], [-8.015, 5.751, 10.046], [-4.076, -5.62, 10.067], [-1.95, -4.337, 10.002], [-6.035, -4.158, 9.974], [-2.044, 1.491, 10.032], [-6.056, 1.42, 10.078], [-10.022, -4.182, 10.266], [-2.375, -2.706, 11.803], [-5.611, -8.132, 11.803], [-8.356, 4.301, 11.944], [-7.85, -6.908, 12.102], [-4.21, -1.231, 12.174], [-4.172, 1.683, 12.279], [-7.87, -1.322, 12.328], [-7.908, 1.532, 12.333], [-4.082, -6.343, 12.44], [-5.855, -3.612, 12.642], [-9.463, -3.327, 12.711], [-6.284, 4.547, 13.638], [-5.915, -9.602, 13.87], [-7.988, -5.1, 14.008], [-2.108, -3.792, 14.101], [-6.043, 1.935, 14.204], [-1.831, -0.938, 14.376], [-9.867, -0.856, 14.388], [-5.822, -0.702, 14.444], [-5.889, -6.928, 14.62], [-7.336, -2.845, 15.337], [-10.051, -4.001, 15.65], [-4.343, -3.77, 15.911], [-3.964, 1.759, 15.941], [-8.051, 2.19, 16.093], [-8.776, -6.822, 16.16], [-5.074, -9.63, 16.231], [-3.729, -1.031, 16.362], [-3.704, -7.463, 16.325], [-7.896, -0.548, 16.517], [-7.586, 5.118, 16.59], [-7.171, -4.931, 16.718], [-6.315, -7.432, 18.186], [-5.614, -0.803, 18.366], [-8.531, -2.494, 18.488], [-2.484, 0.507, 18.614], [-2.75, -2.677, 18.642], [-3.168, -5.956, 18.599], [-3.608, -9.427, 18.743], [-5.418, 2.53, 18.81], [-9.152, -5.668, 18.854], [-8.224, 0.946, 19.017], [-5.775, -4.133, 19.061], [-7.972, 4.23, 19.049], [-3.313, 2.346, 21.447], [-6.056, 4.176, 21.595], [-6.305, 0.881, 21.576], [-6.707, -2.351, 21.472], [-7.06, -5.725, 21.553], [-0.67, 0.397, 21.501], [-9.036, 2.826, 21.53], [-9.424, -0.58, 21.471], [-9.702, -3.799, 21.506], [-3.724, -0.973, 21.41], [-3.956, -4.279, 21.564], [-4.438, -7.554, 21.353], [-6.358, -7.477, 24.456], [-8.926, -5.558, 24.275], [-5.211, 2.393, 24.406], [-5.645, -0.823, 24.324], [-5.959, -4.145, 24.449], [-3.625, -9.316, 24.192], [-7.884, 4.36, 24.263], [-8.288, 1.067, 24.212], [-8.601, -2.224, 24.213], [-2.556, 0.539, 24.39], [-3.004, -2.74, 24.224], [-3.317, -6.036, 24.276]]}, "structure_relaxed_in_r2scan": {"lattice_angstrom": [[-8.028, 5.676, 0.0], [-4.014, -11.353, 0.0], [1.796, -1.674, 43.71]], "species": ["Lu", "Lu", "Lu", "Lu", "Lu", "Lu", "Lu", "Lu", "Lu", "Lu", "Lu", "Lu", "As", "As", "As", "As", "As", "Lu", "Lu", "Lu", "Lu", "Lu", "Lu", "Lu", "Lu", "Al", "As", "Al", "Lu", "As", "Lu", "Lu", "As", "As", "As", "Lu", "Al", "Lu", "Al", "Al", "Lu", "Al", "Al", "Al", "Al", "As", "Al", "As", "Al", "As", "As", "As", "Al", "As", "Al", "As", "Al", "As", "Al", "As", "Al", "As", "Al", "As", "Al", "As", "Al", "As", "Al", "As", "Al", "As", "Al", "As", "Al", "As", "Al", "As", "Al", "As", "Al", "As", "Al", "As", "Al", "As", "Al", "As", "Al", "As", "Al", "As", "Al", "As", "Al", "As", "Al", "As", "Al", "As", "Al", "As", "Al", "As", "Al", "As", "Al", "As", "Al", "As", "Al", "As", "Al", "As", "Al", "As", "Al", "As", "Al", "As", "Al", "As", "As", "As", "As", "As", "As", "Al", "Al", "Al", "Al", "Al", "Al", "Al", "Al", "Al", "Al", "As", "As", "As", "As", "As", "Al", "Al", "As", "As", "As", "Lu", "As", "Lu", "As", "Lu", "Al", "Lu", "As", "Al", "As", "As", "Lu", "Lu", "Lu", "Lu", "Al", "Lu", "Lu", "Lu", "Lu", "Al", "Al", "As", "As", "As", "Al", "Al", "Lu", "Lu", "Lu", "Lu", "Lu", "Lu", "Lu", "Lu", "Lu", "Lu", "Lu", "Al", "Lu", "Lu", "Lu", "Lu", "Lu", "Lu", "Lu", "Lu", "Lu", "Lu", "Lu", "Lu", "Lu", "Lu", "Lu", "Lu", "Lu", "Lu", "Lu", "Lu", "Lu", "Lu", "Lu", "Lu"], "cartesian_positions_angstrom": [[-2.985, -1.078, -16.888], [-3.452, -7.71, -16.9], [-3.24, -4.427, -16.664], [-6.279, -5.911, -16.606], [-7.532, 5.893, -16.603], [-5.666, 0.541, -16.681], [-8.424, 2.758, -16.442], [-2.249, 2.106, -16.564], [-8.581, -0.508, -16.41], [-5.798, -2.715, -16.221], [-8.832, -3.759, -16.103], [-5.145, 3.716, -15.957], [-1.598, -0.105, -14.689], [-6.862, 1.619, -14.282], [-9.704, -5.514, -14.138], [-9.824, -1.744, -14.126], [-6.629, -7.749, -14.083], [-4.27, -6.275, -14.068], [-3.538, -2.24, -13.774], [-3.908, -9.414, -13.73], [-4.041, 1.174, -13.902], [-7.749, 4.244, -13.203], [-9.538, 1.049, -13.473], [-6.992, -1.205, -13.375], [-6.952, -4.701, -13.25], [-8.724, -7.247, -12.478], [-4.276, -4.849, -11.863], [-1.603, -2.659, -11.183], [-6.37, 1.721, -11.335], [-7.791, -2.957, -11.307], [-10.446, -1.812, -11.048], [-6.24, -8.448, -11.161], [-3.841, -10.282, -11.104], [-3.656, 0.372, -11.389], [-8.884, 0.563, -10.881], [-4.641, -2.323, -10.622], [-7.403, 4.219, -10.27], [-9.15, -5.154, -10.263], [-7.215, -0.874, -9.922], [-4.199, -4.874, -9.314], [-1.84, -0.036, -9.324], [-4.933, 0.527, -9.214], [-5.919, 2.808, -8.203], [-2.22, -3.14, -8.374], [-5.999, -3.067, -8.103], [-4.05, -7.084, -8.218], [-9.99, -3.012, -8.185], [-8.079, -6.872, -8.188], [-6.216, -8.54, -8.129], [-8.13, 4.015, -7.868], [-4.029, -1.399, -7.94], [-8.004, -1.623, -7.795], [-4.014, 0.0, -6.021], [-6.021, -4.257, -6.021], [-8.028, -5.676, -6.021], [-6.021, 1.419, -6.021], [0.0, 0.0, -6.021], [-2.007, -4.257, -6.021], [-4.014, -5.676, -6.021], [-6.021, -9.934, -6.021], [-8.028, 0.0, -6.021], [-10.034, -4.257, -6.021], [-6.021, -8.514, -4.014], [-4.014, -1.419, -4.014], [-6.021, -2.838, -4.014], [-8.028, -7.095, -4.014], [-10.034, -2.838, -4.014], [-8.028, 4.257, -4.014], [-2.007, -2.838, -4.014], [-4.014, -7.095, -4.014], [-6.021, 2.838, -4.014], [-8.028, -1.419, -4.014], [-4.014, -5.676, -2.007], [-2.007, 1.419, -2.007], [-4.014, 0.0, -2.007], [-6.021, -4.257, -2.007], [-8.028, 0.0, -2.007], [-10.034, -4.257, -2.007], [0.0, 0.0, -2.007], [-2.007, -4.257, -2.007], [-8.028, -5.676, -2.007], [-6.021, 1.419, -2.007], [-2.007, -2.838, 0.0], [-4.014, -7.095, 0.0], [-6.021, -8.514, 0.0], [-4.014, -1.419, 0.0], [-6.021, 2.838, 0.0], [-8.028, -1.419, 0.0], [-10.034, -2.838, 0.0], [-8.028, 4.257, 0.0], [-6.021, -2.838, 0.0], [-8.028, -7.095, 0.0], [0.0, 0.0, 2.007], [-2.007, -4.257, 2.007], [-4.014, -5.676, 2.007], [-2.007, 1.419, 2.007], [-8.028, -5.676, 2.007], [-6.021, 1.419, 2.007], [-8.028, 0.0, 2.007], [-10.034, -4.257, 2.007], [-4.014, 0.0, 2.007], [-6.021, -4.257, 2.007], [-10.034, -2.838, 4.014], [-8.028, 4.257, 4.014], [-2.007, -2.838, 4.014], [-4.014, -7.095, 4.014], [-6.021, -2.838, 4.014], [-8.028, -7.095, 4.014], [-6.021, 2.838, 4.014], [-8.028, -1.419, 4.014], [-6.021, -8.514, 4.014], [-4.014, -1.419, 4.014], [-8.028, 0.0, 6.021], [-10.034, -4.257, 6.021], [0.0, 0.0, 6.021], [-2.007, -4.257, 6.021], [-4.014, 0.0, 6.021], [-6.021, -4.257, 6.021], [-8.028, -5.676, 6.021], [-6.021, 1.419, 6.021], [-4.014, -5.676, 6.021], [-2.007, 1.419, 6.021], [-3.972, -1.48, 7.979], [-8.063, -1.496, 7.969], [-8.068, -7.078, 8.041], [-8.007, 4.31, 8.055], [-4.007, -7.103, 8.066], [-6.053, -8.464, 7.995], [-6.022, -2.843, 7.984], [-1.924, -2.85, 8.022], [-6.036, 2.832, 8.052], [-10.073, -2.916, 8.121], [-4.112, -0.098, 9.937], [-8.031, -5.607, 10.026], [-7.937, -0.253, 10.014], [-8.024, 5.759, 10.067], [-4.078, -5.631, 10.066], [-1.96, -4.336, 9.988], [-6.041, -4.199, 9.938], [-2.056, 1.5, 10.031], [-6.064, 1.413, 10.082], [-10.027, -4.174, 10.276], [-2.359, -2.699, 11.782], [-5.661, -8.13, 11.778], [-8.322, 4.294, 11.952], [-7.897, -6.932, 12.1], [-4.186, -1.228, 12.2], [-4.221, 1.658, 12.306], [-7.876, -1.318, 12.323], [-7.93, 1.541, 12.334], [-4.098, -6.364, 12.407], [-5.891, -3.542, 12.589], [-9.454, -3.332, 12.737], [-6.269, 4.554, 13.671], [-5.945, -9.642, 13.824], [-7.954, -5.048, 13.998], [-2.156, -3.813, 14.078], [-6.103, 1.938, 14.232], [-1.898, -0.974, 14.332], [-9.914, -0.87, 14.34], [-5.861, -0.68, 14.422], [-5.951, -6.973, 14.53], [-7.301, -2.836, 15.365], [-10.014, -3.968, 15.688], [-4.403, -3.761, 15.905], [-3.97, 1.755, 15.92], [-8.149, 2.123, 16.081], [-8.779, -6.833, 16.18], [-5.058, -9.696, 16.144], [-3.749, -1.024, 16.353], [-3.802, -7.526, 16.224], [-8.026, -0.626, 16.568], [-7.547, 5.09, 16.586], [-7.183, -4.934, 16.732], [-6.305, -7.472, 18.089], [-5.6, -0.828, 18.347], [-8.388, -2.586, 18.584], [-2.461, 0.5, 18.588], [-2.754, -2.707, 18.636], [-2.89, -5.968, 18.282], [-3.572, -9.379, 18.658], [-5.342, 2.518, 18.861], [-9.158, -5.667, 18.896], [-8.139, 1.043, 19.039], [-5.632, -4.289, 19.085], [-7.922, 4.227, 19.032], [-3.249, 2.365, 21.535], [-6.032, 4.157, 21.625], [-6.298, 0.876, 21.646], [-6.641, -2.402, 21.531], [-7.065, -5.683, 21.63], [-0.612, 0.422, 21.439], [-9.017, 2.86, 21.56], [-9.405, -0.543, 21.415], [-9.744, -3.753, 21.58], [-3.705, -0.942, 21.396], [-3.911, -4.286, 21.638], [-4.448, -7.47, 21.173], [-6.436, -7.424, 24.529], [-8.949, -5.513, 24.276], [-5.212, 2.377, 24.463], [-5.629, -0.785, 24.387], [-5.926, -4.109, 24.564], [-3.715, -9.246, 24.171], [-7.855, 4.388, 24.266], [-8.336, 1.078, 24.203], [-8.569, -2.188, 24.238], [-2.533, 0.519, 24.411], [-3.009, -2.711, 24.201], [-3.332, -6.068, 24.305]]}}], "notes_on_the_results": {"notes": ["in cells 1 and 2 the two interfaces together are rich in the semiconductor's anions, as the search could choose among a face's endings and add atoms; a real contact with fewer to draw on could have another barrier", "in all of its cells the two crystals have mixed, so the interface isn't abrupt: the barrier there is that of the mixed layer found, and not of the contact's own crystal and face, and the interface energy includes the heat of that reaction, as far as this thin cell and short search let it go", "the search could add or remove atoms at the chemical potentials given, as if from a reservoir, and the interface energy includes what that gained; had the two crystals been their only source, with pure elements left over, the same cells would give −1.30 J/m², or less if those elements reacted in turn", "in cell 1 the thin contact has sheared, changed its structure or lost its order, as most atoms in its middle have left its crystal's sites, and the interface energy includes what that gained"]}, "run_times": ["structure search with the learned potential PET-MAD, 5 runs (177 to 210 atoms): 497 to 760 s each on 16 vCPUs (AMD EPYC, Intel Xeon).", "r²SCAN relaxation in our DFT code (179 atoms): 3,247 s on 16 vCPUs (AMD EPYC).", "r²SCAN single point in our DFT code, 2 runs (179 to 210 atoms): 659 to 800 s each on 60 vCPUs (AMD EPYC).", "r²SCAN relaxation in our DFT code (210 atoms): 1,418 s on 60 vCPUs (Intel Xeon)."]}